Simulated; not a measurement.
{"series": "Guests put into the same voids of amorphous Ru₇₀Ta₃₀, in which only the guest changes", "guest": "Ge", "host": "amorphous Ru₇₀Ta₃₀", "what": "One extra Ge atom, put in turn into each cell's roomiest void and the roomiest that lies 4.5 Å or more from that, and the lowest way that was found out of the place in which it comes to rest. That can be the site of a host atom, which it has pushed away. These are single hops, often uphill or with neighbours moving too, and not a path across the film.", "method": "Plane-wave PAW DFT in our DFT code, in neutral cells at the host's own lattice, with a Gaussian smearing of 0.1 eV and no vibrational terms. r²SCAN relaxed the atoms to about 0.025 eV/Å, and ran climbing-image elastic bands to 0.06, at the one k-point (¼, ¼, ¼) and without the program's default test that a top has only one unstable direction. Its energies are single points with a search for lower electronic states, on a shifted 2×2×2 mesh, with a smooth cutoff centred on 510 eV, and are extrapolated to no smearing. PBEsol and RPBE have the same structures, scaled to the host's volume in that functional, with no relaxation or search of their own, so a very low barrier can come out negative. They start from r²SCAN's state, or for a foreign guest from V to Ni afresh, with a moment on it.", "search": "The learned potential PET-MAD-S 1.6 let the guest fall, up to six times, to any lower state that it found within 2 Å or behind a barrier under 0.3 eV. It then pulled it in up to 16 directions until it rested in a well 2 Å or more away, and relaxed up to six of those paths. r²SCAN ran up to four of the lowest. From r²SCAN's start, another learned potential then made bands to up to 32 points around the guest, and r²SCAN ran up to three of the lowest. Where r²SCAN met a lower start, both searches proposed again from there, for up to six rounds in all. r²SCAN's lowest band from the last start that moves the guest 1.8 Å or more is given, with any that ends in a well preferred.", "definitions": "The solution energy is the cell's with the guest, less the host's and that of an atom of the guest's element. Where the host relaxed to a lower state once the guest was taken out, that state is the reference (host_settled_by_eV). The barrier is the path's top over its start, and the top over the element is the sum of those two. Any settling of the glass along the path counts in its top and end. An element's reference is its crystal, relaxed in each functional: diamond-type Ge. A rate is (kT/h) exp(−barrier/kT), with that prefactor assumed, for a guest that is already at the start. It ignores the hop back, and so is no rate of diffusion. Neighbours lie within 0.45 Å of the sum of the two covalent radii. Charges and volumes are Bader's, and are null where the program warned of unstable basins at or beside the guest, and for Be, whose charges proved erratic. Moments are Hirshfeld's, and in a host that is otherwise no magnet a small one on the cell alone may be an artefact. atoms_near lists those within 3.6 Å of the guest, by their x, y and z from it in Å. band is at the one k-point, and gives each image's distance of the guest from its start in Å, and its energy in eV. Of the other bands, an unfinished one was usually stopped as too high, so its top is no saddle, and one to no well ends under 0.05 eV below its top. band's_warnings are the program's own codes. estimated_change_at_a_relaxed_volume_eV comes from the pressures and the bulk modulus, and isn't included in any value.", "lab_check": "This missed its check. In 16 scored cases in glasses of metals alone, the main method's mean barrier was on average 48% from the measured activation energy of diffusion (Hahn et al., 1987; Dörner and Mehrer, 1991; Sharma et al., 1994; Faupel et al., 2003; Rigoni et al., 2024), and too low in all, where our mark was 20%. So these single hops' barriers and rates shouldn't be taken for those of long-range diffusion. Changes between guests in one glass were off by a mean of 0.18 eV, or 65% of their measured size, and 8 of the 8 over 0.3 eV had the right sign. Ag's mean barrier in CuZr was 32% over a doubtful measurement that we had set aside beforehand. No solution energy was checked.", "known_errors": "Sites differ, so in nitrides and carbides a case's mean solution energy has a standard error of about 0.24 eV (34% of its typical size), and its mean barrier one of 0.23 eV (18%). In other hosts those are 0.16 eV (26%) and 0.18 eV (16%). A missed path leaves a barrier too high, and a missed site leaves a solution energy too high and usually its barrier too low. A settling of the glass that no run exposed counts as binding, and leaves a solution energy too low. The later rounds of the search lowered the first round's top by over 0.1 eV in 161 of 791 voids. In 5% of hops the motion across the top is chiefly the host's, so the barrier of the guest's own step may differ. In 15 cases, a search twice as hard from another seed moved 90 solution energies by a mean of 0.24 eV (31% of their mean size): 22 down and 14 up by over 0.1 eV, and at worst by 2.0. It moved 88 barriers by a mean of 0.29 eV (22% of their mean size): 22 down and 24 up by over 0.1 eV, and at worst by 2.5. It moved those 15 cases' mean barriers by a mean of 0.16 eV (12% of their mean size). Going from the one k-point to the mesh moved 1309 barriers of voids and vacancies by a mean of 0.05 eV (5% of their mean size), and a 3×3×3 mesh then moved 16 voids' barriers by a mean of 0.02 eV (1% of their mean size). VASP's r²SCAN, on the same structures, differed from 23 barriers by a mean of 0.005 eV (0.5% of their mean size). The test of a top's order left 13 voids' barriers unchanged, 12 of them in metallic glasses. Three more, in trial cells of nitrides, gave no comparison, as the repeat found a lower start. No larger cell was tried.", "the_host": {"cells": "3 periodic cells with no surface, chosen from four or five for a low energy and no strong Bragg peak, though so small a cell can be partly ordered or demixed. Learned potentials quenched them from the melt (NEP89, under 1 GPa, at about 100 K/ps; PET-MAD-S 1.6 at about 60 K/ps). The learned PET-MAD-S 1.6 annealed each briefly and kept whichever of 460 or more local disturbances, swaps of unlike atoms among them, lowered it, and r²SCAN relaxed it to about zero stress. Such a glass can still settle further, and a deposited film can be more porous, less pure or crystalline.", "atoms_in_a_cell": {"Ru": 70, "Ta": 30}, "in_r²SCAN_without_spin": {"density_g_cm3": 13.65, "one_cell's_rough_bulk_modulus_GPa": 280, "states_at_the_Fermi_level_per_eV_and_atom": 0.82, "mean_Bader_charges_e": {"Ru": -0.55, "Ta": 1.28}}}, "over_the_voids": {"solution_energy_eV": {"count": 6, "mean": {"r²SCAN": -0.48, "PBEsol": -0.69, "RPBE": -0.43}, "r²SCAN's_range": [-1.12, 0.11], "r²SCAN's_standard_error": 0.21, "methods'_agreement_beyond_0.05_eV": {"on_each_member's_sign": {"agree": 5, "disagree": 0, "too_close_to_tell": 1}, "on_each_pair's_order": {"agree": 13, "disagree": 1, "too_close_to_tell": 1}}}, "barrier_eV": {"count": 6, "mean": {"r²SCAN": 1.32, "PBEsol": 1.37, "RPBE": 1.22}, "r²SCAN's_range": [0.5, 2.04], "r²SCAN's_standard_error": 0.26, "methods'_agreement_beyond_0.05_eV": {"on_each_member's_sign": {"agree": 6, "disagree": 0}, "on_each_pair's_order": {"agree": 15, "disagree": 0}}}, "top_over_the_element_eV": {"count": 6, "mean": {"r²SCAN": 0.84, "PBEsol": 0.68, "RPBE": 0.8}, "r²SCAN's_range": [0.39, 1.38], "r²SCAN's_standard_error": 0.16, "methods'_agreement_beyond_0.05_eV": {"on_each_member's_sign": {"agree": 6, "disagree": 0}, "on_each_pair's_order": {"agree": 13, "disagree": 0, "too_close_to_tell": 2}}}}, "voids": [{"cell": 1, "took_the_site_of_a_host_atom": "Ru", "solution_energy_eV": {"r²SCAN": 0.11, "PBEsol": -0.01, "RPBE": 0.21}, "barrier_eV": {"r²SCAN": 0.76, "PBEsol": 0.74, "RPBE": 0.6}, "top_over_the_element_eV": {"r²SCAN": 0.86, "PBEsol": 0.73, "RPBE": 0.81}, "end_over_start_eV": {"r²SCAN": 0.18, "PBEsol": 0.21, "RPBE": 0.11}, "barrier_in_VASP_on_the_same_structures_eV": {"r²SCAN": 0.75}, "log10_of_the_hop's_rate_per_s": {"100 °C": {"r²SCAN": 2.7, "PBEsol": 2.9, "RPBE": 4.8, "spread": 2.1}, "400 °C": {"r²SCAN": 7.5, "PBEsol": 7.6, "RPBE": 8.7, "spread": 1.2}}, "in_r²SCAN": {"start's_distance_from_the_void_Å": 1.2, "at_the_start": {"neighbours": {"Ru": {"count": 6, "shortest_Å": 2.43, "mean_Å": 2.56}, "Ta": {"count": 3, "shortest_Å": 2.64, "mean_Å": 2.76}}, "charge_e": -0.17, "volume_Å³": 13.7, "moment_μB": 0.0, "atoms_near": "Ru -1.07 -0.67 2.08; Ru -1.18 1.03 -1.86; Ru 2.45 -0.25 0.10; Ru -0.02 -1.51 -1.97; Ru 1.23 2.12 -0.69; Ta 0.31 1.76 1.94; Ta -2.39 -1.13 -0.65; Ta 0.47 -2.84 0.47; Ru 1.55 -0.98 2.40; Ru 1.93 0.41 -2.71; Ta -2.90 1.65 0.39; Ru -1.09 3.35 -0.20; Ru 2.50 -2.12 -1.48"}, "host_atoms_displaced_over_1_Å_at_the_start": {"Ru": 1}, "rise_in_the_cell's_pressure_on_insertion_GPa": 2.26, "estimated_change_at_a_relaxed_volume_eV": {"solution_energy": -0.09, "barrier": -0.05}, "at_the_top": {"neighbours": {"Ru": {"count": 4, "shortest_Å": 2.4, "mean_Å": 2.56}, "Ta": {"count": 5, "shortest_Å": 2.49, "mean_Å": 2.76}}, "charge_e": -0.41, "volume_Å³": 14.7, "moment_μB": 0.0, "atoms_near": "Ru -0.04 -0.98 2.19; Ru 2.33 0.24 -0.60; Ta -1.80 -0.93 -1.46; Ta 1.10 1.83 1.46; Ru -0.04 1.17 -2.33; Ru 0.81 -1.33 -2.37; Ta -2.08 1.94 -0.16; Ta 1.34 -2.61 -0.02; Ta -2.43 -0.87 1.44; Ru -1.31 1.56 2.41; Ru 2.61 -0.52 1.85; Ru -1.15 -3.20 0.68; Ru -0.09 3.49 -0.78"}, "moving_most_across_the_top": "the guest", "at_the_end": {"neighbours": {"Ru": {"count": 7, "shortest_Å": 2.46, "mean_Å": 2.69}, "Ta": {"count": 4, "shortest_Å": 2.68, "mean_Å": 2.83}}, "charge_e": -0.28, "volume_Å³": 14.8, "moment_μB": 0.0}, "jump_Å": 2.39, "neighbours_left_behind": 3, "other_atoms_that_moved_over_1_Å": ["Ru 2.7", "Ru 1.7", "Ta 1.5", "Ru 1.2"], "band": [[0.0, 0.0], [0.0, 0.08], [0.2, 0.28], [0.6, 0.59], [1.0, 0.82], [1.3, 0.7], [1.5, 0.47], [1.6, 0.54], [1.9, 0.71], [2.2, 0.75], [2.4, 0.45]], "band's_warnings": ["neb_end_point"], "other_bands'_tops_eV": ["1.37", "1.05 (unfinished)", "1.35 (unfinished)", "1.56 (unfinished)", "2.19 (unfinished)"], "moved_with_spin": false, "rise_in_the_cell's_pressure_from_start_to_top_GPa": 0.58}}, {"cell": 1, "solution_energy_eV": {"r²SCAN": -0.12, "PBEsol": -0.39, "RPBE": -0.13}, "barrier_eV": {"r²SCAN": 1.15, "PBEsol": 1.36, "RPBE": 1.1}, "top_over_the_element_eV": {"r²SCAN": 1.04, "RPBE": 0.98}, "end_over_start_eV": {"r²SCAN": -1.06, "PBEsol": -0.74, "RPBE": -0.87}, "log10_of_the_hop's_rate_per_s": {"100 °C": {"r²SCAN": -2.7, "PBEsol": -5.5, "RPBE": -2.0, "spread": 3.5}, "400 °C": {"r²SCAN": 4.5, "PBEsol": 3.0, "RPBE": 4.9, "spread": 1.9}}, "in_r²SCAN": {"start's_distance_from_the_void_Å": 1.2, "at_the_start": {"neighbours": {"Ru": {"count": 6, "shortest_Å": 2.48, "mean_Å": 2.65}, "Ta": {"count": 5, "shortest_Å": 2.69, "mean_Å": 2.91}}, "charge_e": -0.34, "volume_Å³": 15.3, "moment_μB": 0.0, "atoms_near": "Ru -0.85 2.16 0.88; Ru 1.21 -1.82 1.38; Ru -1.14 -2.39 -0.13; Ta 0.38 -1.48 -2.21; Ru 1.87 0.87 1.76; Ru -2.09 -0.51 -1.69; Ru 2.65 -0.50 -0.46; Ta 1.54 2.28 -0.73; Ta -2.77 0.12 0.82; Ta -0.63 0.54 2.79; Ta -0.58 1.44 -2.79; Ru -1.09 -1.98 2.42"}, "host_atoms_displaced_over_1_Å_at_the_start": {"Ru": 8, "Ta": 1}, "rise_in_the_cell's_pressure_on_insertion_GPa": 2.21, "estimated_change_at_a_relaxed_volume_eV": {"solution_energy": -0.09, "barrier": -0.06}, "at_the_top": {"neighbours": {"Ru": {"count": 7, "shortest_Å": 2.41, "mean_Å": 2.61}, "Ta": {"count": 3, "shortest_Å": 2.81, "mean_Å": 2.9}}, "charge_e": 0.02, "volume_Å³": 13.6, "moment_μB": 0.0, "atoms_near": "Ru -2.21 0.78 0.56; Ru 0.86 1.11 -2.06; Ru 1.87 1.47 0.85; Ru 0.82 -2.39 0.12; Ru -0.70 -1.27 2.30; Ru -0.38 -1.57 -2.27; Ta 2.74 -0.59 -0.12; Ta -1.90 -2.07 -0.14; Ru -0.13 2.82 -0.01; Ta 0.13 1.25 2.79; Ru 2.06 -0.80 2.43; Ru -2.96 -0.37 -1.75; Ru 2.25 -1.60 -2.25"}, "moving_most_across_the_top": "Ta, 4.3 Å from the guest", "at_the_end": {"neighbours": {"Ru": {"count": 8, "shortest_Å": 2.45, "mean_Å": 2.65}, "Ta": {"count": 3, "shortest_Å": 2.75, "mean_Å": 2.89}}, "charge_e": -0.07, "volume_Å³": 13.6, "moment_μB": 0.0}, "jump_Å": 3.33, "neighbours_left_behind": 8, "other_atoms_that_moved_over_1_Å": ["Ru 3.2", "Ta 2.0", "Ru 1.6", "Ru 1.6", "Ru 1.6", "Ta 1.4", "Ru 1.4", "Ru 1.3", "Ru 1.1", "Ta 1.1", "Ru 1.0"], "band": [[0.0, 0.0], [0.2, 0.16], [0.5, 0.4], [1.0, 0.68], [1.6, 0.85], [2.0, 0.39], [2.7, 0.72], [3.1], [3.1, 0.81], [3.2, -0.36], [3.3, -1.04]], "other_bands'_tops_eV": ["1.48 (to no well)", "1.66 (unfinished)", "1.90 (unfinished)", "3.64 (unfinished)", "3.60 (unfinished)"], "moved_with_spin": false, "rise_in_the_cell's_pressure_from_start_to_top_GPa": 0.72}}, {"cell": 2, "doubts": ["Some of these results are doubtful; see the notes after them."], "solution_energy_eV": {"r²SCAN": -1.03, "PBEsol": -1.26, "RPBE": -0.93}, "barrier_eV": {"r²SCAN": 1.96, "PBEsol": 2.04, "RPBE": 1.84}, "top_over_the_element_eV": {"r²SCAN": 0.94, "PBEsol": 0.78, "RPBE": 0.92}, "end_over_start_eV": {"r²SCAN": 1.64, "PBEsol": 1.65, "RPBE": 1.52}, "log10_of_the_hop's_rate_per_s": {"100 °C": {"r²SCAN": -13.6, "PBEsol": -14.6, "RPBE": -12.0, "spread": 2.6}, "400 °C": {"r²SCAN": -1.6, "PBEsol": -2.1, "RPBE": -0.7, "spread": 1.4}}, "in_r²SCAN": {"start's_distance_from_the_void_Å": 0.6, "at_the_start": {"neighbours": {"Ru": {"count": 5, "shortest_Å": 2.44, "mean_Å": 2.57}, "Ta": {"count": 5, "shortest_Å": 2.57, "mean_Å": 2.81}}, "charge_e": -0.46, "volume_Å³": 14.5, "moment_μB": 0.0, "atoms_near": "Ru -1.57 0.78 -1.70; Ta 1.92 0.17 1.70; Ru -2.34 0.55 0.91; Ru 0.22 2.57 0.06; Ru 0.66 -1.25 -2.18; Ru 0.85 -2.48 0.40; Ta -1.38 -2.16 -0.82; Ta -0.87 -1.46 2.16; Ta 2.10 1.32 -1.22; Ru 2.90 -1.22 -0.61; Ta -0.58 2.09 2.43"}, "host_atoms_displaced_over_1_Å_at_the_start": {"Ru": 1}, "rise_in_the_cell's_pressure_on_insertion_GPa": 2.17, "estimated_change_at_a_relaxed_volume_eV": {"solution_energy": -0.08, "barrier": -0.08}, "at_the_top": {"neighbours": {"Ru": {"count": 5, "shortest_Å": 2.43, "mean_Å": 2.53}, "Ta": {"count": 4, "shortest_Å": 2.61, "mean_Å": 2.76}}, "charge_e": -0.28, "volume_Å³": 14.6, "moment_μB": 0.0, "atoms_near": "Ru -0.63 1.84 1.45; Ru -0.10 2.11 -1.23; Ru 2.00 -1.25 0.83; Ru 1.83 -0.08 -1.76; Ta 0.06 -2.49 -0.77; Ta 0.34 -0.37 2.65; Ru -2.00 -0.84 1.67; Ta -2.55 1.25 -0.19; Ta -0.98 0.16 -2.71; Ta -2.80 -1.95 -0.35"}, "moving_most_across_the_top": "Ru, 3.9 Å from the guest", "at_the_end": {"neighbours": {"Ru": {"count": 5, "shortest_Å": 2.49, "mean_Å": 2.57}, "Ta": {"count": 5, "shortest_Å": 2.72, "mean_Å": 2.82}}, "charge_e": -0.25, "volume_Å³": 14.6, "moment_μB": 0.0}, "jump_Å": 2.01, "neighbours_left_behind": 4, "other_atoms_that_moved_over_1_Å": ["Ta 1.9", "Ru 1.7"], "band": [[0.0, 0.0], [0.2, 0.19], [0.3, 0.73], [0.5, 1.21], [1.2, 1.54], [1.5, 1.51], [1.7, 1.73], [1.8, 2.02], [1.9, 1.75], [2.0, 1.47], [2.0, 1.51]], "band's_warnings": ["neb_end_point"], "other_bands'_tops_eV": ["2.04", "2.46 (unfinished)", "2.56 (unfinished)", "2.58 (unfinished)", "2.64 (unfinished)"], "moved_with_spin": false, "rise_in_the_cell's_pressure_from_start_to_top_GPa": 0.88}, "notes_on_the_results": {"doubts": ["The motion across the top is chiefly that of other atoms, so the barrier of the hopping atom's own step may differ."]}}, {"cell": 2, "took_the_site_of_a_host_atom": "Ru", "solution_energy_eV": {"r²SCAN": -0.66, "PBEsol": -0.91, "RPBE": -0.63}, "barrier_eV": {"r²SCAN": 2.04, "PBEsol": 2.18, "RPBE": 1.96}, "top_over_the_element_eV": {"r²SCAN": 1.38, "PBEsol": 1.27, "RPBE": 1.33}, "end_over_start_eV": {"r²SCAN": 0.15, "PBEsol": 0.16, "RPBE": 0.18}, "log10_of_the_hop's_rate_per_s": {"100 °C": {"r²SCAN": -14.7, "PBEsol": -16.6, "RPBE": -13.6, "spread": 3.0}, "400 °C": {"r²SCAN": -2.1, "PBEsol": -3.2, "RPBE": -1.5, "spread": 1.7}}, "in_r²SCAN": {"start's_distance_from_the_void_Å": 1.6, "at_the_start": {"neighbours": {"Ru": {"count": 8, "shortest_Å": 2.4, "mean_Å": 2.68}, "Ta": {"count": 3, "shortest_Å": 2.79, "mean_Å": 2.94}}, "charge_e": -0.02, "volume_Å³": 14.0, "moment_μB": 0.0, "atoms_near": "Ru -0.86 -2.24 0.16; Ru -0.28 2.50 0.50; Ru 1.12 -1.16 2.02; Ru -2.51 0.83 0.44; Ru 0.19 0.00 -2.72; Ru 1.94 1.38 1.40; Ta 2.02 1.41 -1.31; Ru -1.15 1.89 -1.71; Ru -1.50 -0.83 2.35; Ta -2.43 -0.61 -1.68; Ta 1.71 -2.01 -1.48; Ru 3.11 -0.63 0.31; Ru 0.30 1.06 3.37"}, "host_atoms_displaced_over_1_Å_at_the_start": {"Ru": 2}, "rise_in_the_cell's_pressure_on_insertion_GPa": 2.29, "estimated_change_at_a_relaxed_volume_eV": {"solution_energy": -0.09, "barrier": -0.06}, "at_the_top": {"neighbours": {"Ru": {"count": 7, "shortest_Å": 2.27, "mean_Å": 2.54}, "Ta": {"count": 2, "shortest_Å": 2.8, "mean_Å": 2.97}}, "charge_e": 0.18, "volume_Å³": 12.7, "moment_μB": 0.0, "atoms_near": "Ru -1.77 0.73 -1.23; Ru 0.33 -0.33 2.24; Ru 2.26 0.41 -0.71; Ru 1.17 -2.20 0.35; Ru 1.05 2.23 0.94; Ru -2.11 -1.67 -0.43; Ta 0.68 -1.73 -2.09; Ru -2.44 0.05 1.59; Ta 0.76 2.54 -1.67; Ru 0.14 0.66 -3.22; Ru -1.07 -2.72 1.65; Ru -1.28 3.17 -0.09; Ru -0.65 1.96 2.94; Ru 2.87 -0.88 1.98"}, "moving_most_across_the_top": "Ru, 2.3 Å from the guest", "at_the_end": {"neighbours": {"Ru": {"count": 6, "shortest_Å": 2.53, "mean_Å": 2.67}, "Ta": {"count": 5, "shortest_Å": 2.59, "mean_Å": 2.84}}, "charge_e": -0.33, "volume_Å³": 14.7, "moment_μB": 0.0}, "jump_Å": 2.66, "neighbours_left_behind": 6, "other_atoms_that_moved_over_1_Å": ["Ru 2.6"], "band": [[0.0, 0.0], [0.6, 0.51], [1.1, 0.59], [1.1, 1.41], [1.5, 2.1], [1.4, 2.02], [1.8, 1.88], [1.5, 1.47], [1.4, 0.92], [1.9, 0.6], [2.7, 0.2]], "other_bands'_tops_eV": ["2.94", "2.92 (unfinished)", "3.32 (unfinished)"], "moved_with_spin": false, "rise_in_the_cell's_pressure_from_start_to_top_GPa": 0.62}}, {"cell": 3, "solution_energy_eV": {"r²SCAN": -0.09, "PBEsol": -0.34, "RPBE": -0.11}, "barrier_eV": {"r²SCAN": 0.5, "PBEsol": 0.42, "RPBE": 0.44}, "top_over_the_element_eV": {"r²SCAN": 0.41, "PBEsol": 0.08, "RPBE": 0.32}, "end_over_start_eV": {"r²SCAN": -0.27, "PBEsol": -0.19, "RPBE": -0.22}, "log10_of_the_hop's_rate_per_s": {"100 °C": {"r²SCAN": 6.2, "PBEsol": 7.2, "RPBE": 7.0, "spread": 1.0}, "400 °C": {"r²SCAN": 9.4, "PBEsol": 10.0, "RPBE": 9.9, "spread": 0.6}}, "in_r²SCAN": {"start's_distance_from_the_void_Å": 2.4, "at_the_start": {"neighbours": {"Ru": {"count": 8, "shortest_Å": 2.43, "mean_Å": 2.6}, "Ta": {"count": 3, "shortest_Å": 2.75, "mean_Å": 2.98}}, "charge_e": 0.01, "volume_Å³": 13.2, "moment_μB": 0.0, "atoms_near": "Ru 0.17 -0.87 -2.26; Ru -1.82 -0.90 1.42; Ru 0.09 0.57 2.41; Ru 2.20 0.17 -1.17; Ru -1.86 0.71 -1.52; Ta -1.66 2.09 0.66; Ru 1.19 2.36 0.75; Ru 1.35 -2.41 -0.34; Ta 2.49 -0.08 1.36; Ru 0.61 -2.05 1.95; Ta 0.54 2.75 -1.84; Ru -2.56 -2.10 -1.27"}, "host_atoms_displaced_over_1_Å_at_the_start": {"Ru": 7, "Ta": 3}, "rise_in_the_cell's_pressure_on_insertion_GPa": 2.78, "estimated_change_at_a_relaxed_volume_eV": {"solution_energy": -0.14, "barrier": 0.02}, "at_the_top": {"neighbours": {"Ru": {"count": 9, "shortest_Å": 2.4, "mean_Å": 2.62}, "Ta": {"count": 3, "shortest_Å": 3.01, "mean_Å": 3.2}}, "charge_e": 0.1, "volume_Å³": 12.9, "moment_μB": 0.0, "atoms_near": "Ru -1.53 -0.33 1.82; Ru 1.74 1.50 -0.93; Ru 0.79 -0.36 -2.33; Ru -1.28 1.53 -1.58; Ru 0.98 -1.30 2.00; Ru 1.93 -1.78 -0.29; Ru 0.52 1.32 2.29; Ru -2.03 -1.37 -1.14; Ta -1.05 2.76 0.61; Ru -1.01 -2.71 1.06; Ta 2.92 0.73 1.24; Ta -3.26 0.69 0.25; Ta 0.05 -2.71 -2.16"}, "moving_most_across_the_top": "Ru, 2.5 Å from the guest", "at_the_end": {"neighbours": {"Ru": {"count": 9, "shortest_Å": 2.4, "mean_Å": 2.62}, "Ta": {"count": 1, "shortest_Å": 2.69, "mean_Å": 2.69}}, "charge_e": 0.12, "volume_Å³": 12.6, "moment_μB": 0.0}, "jump_Å": 2.45, "neighbours_left_behind": 6, "other_atoms_that_moved_over_1_Å": ["Ru 2.2", "Ru 1.7"], "band": [[0.0, 0.0], [0.1, 0.1], [0.4, 0.01], [0.7, 0.29], [0.9, 0.49], [1.3, 0.47], [1.5, 0.39], [1.7, 0.32], [2.2, 0.31], [2.4, 0.01], [2.5, -0.2]], "other_bands'_tops_eV": ["0.74", "1.68 (to no well)", "1.46 (unfinished)", "1.66 (unfinished)", "1.56 (unfinished)"], "moved_with_spin": false, "rise_in_the_cell's_pressure_from_start_to_top_GPa": -0.19}}, {"cell": 3, "solution_energy_eV": {"r²SCAN": -1.12, "PBEsol": -1.21, "RPBE": -0.99}, "barrier_eV": {"r²SCAN": 1.5, "PBEsol": 1.49, "RPBE": 1.4}, "top_over_the_element_eV": {"r²SCAN": 0.39, "PBEsol": 0.28, "RPBE": 0.41}, "end_over_start_eV": {"r²SCAN": 0.96, "PBEsol": 0.88, "RPBE": 0.89}, "log10_of_the_hop's_rate_per_s": {"100 °C": {"r²SCAN": -7.4, "PBEsol": -7.2, "RPBE": -6.0, "spread": 1.4}, "400 °C": {"r²SCAN": 1.9, "PBEsol": 2.0, "RPBE": 2.7, "spread": 0.8}}, "in_r²SCAN": {"start's_distance_from_the_void_Å": 0.5, "at_the_start": {"neighbours": {"Ru": {"count": 6, "shortest_Å": 2.42, "mean_Å": 2.59}, "Ta": {"count": 4, "shortest_Å": 2.67, "mean_Å": 2.81}}, "charge_e": -0.28, "volume_Å³": 14.0, "moment_μB": 0.0, "cell's_moment_μB": 0.4, "atoms_near": "Ru 0.94 -0.22 -2.22; Ru 2.14 1.26 0.27; Ru -2.14 0.38 1.24; Ru -0.14 2.23 1.16; Ru 1.10 -2.28 -0.10; Ta 0.84 -0.37 2.50; Ta -1.82 -1.87 -0.62; Ta -1.70 0.67 -2.02; Ru -0.86 -2.31 1.82; Ta 0.38 2.86 -1.33; Ru 3.12 -1.12 0.79"}, "host_atoms_displaced_over_1_Å_at_the_start": {}, "rise_in_the_cell's_pressure_on_insertion_GPa": 2.44, "estimated_change_at_a_relaxed_volume_eV": {"solution_energy": -0.11, "barrier": -0.05}, "at_the_top": {"neighbours": {"Ru": {"count": 5, "shortest_Å": 2.31, "mean_Å": 2.62}, "Ta": {"count": 5, "shortest_Å": 2.56, "mean_Å": 2.92}}, "charge_e": -0.29, "volume_Å³": 15.3, "moment_μB": 0.0, "atoms_near": "Ru -0.98 1.87 0.95; Ru 1.03 -2.04 0.94; Ta 0.93 -1.46 -1.88; Ru -2.20 0.97 -1.32; Ru -1.80 -1.93 0.84; Ru 1.61 2.28 0.15; Ta -0.17 -0.13 2.83; Ta 0.24 1.37 -2.53; Ta 2.67 0.10 1.35; Ta -3.01 0.34 1.31; Ru -2.27 -1.97 -1.80; Ru 2.77 0.51 -2.23"}, "moving_most_across_the_top": "the guest", "at_the_end": {"neighbours": {"Ru": {"count": 5, "shortest_Å": 2.38, "mean_Å": 2.48}, "Ta": {"count": 4, "shortest_Å": 2.61, "mean_Å": 2.93}}, "charge_e": -0.17, "volume_Å³": 14.4, "moment_μB": 0.0}, "jump_Å": 3.02, "neighbours_left_behind": 6, "other_atoms_that_moved_over_1_Å": ["Ta 1.0"], "band": [[0.0, 0.0], [0.2, 0.23], [0.4, 0.84], [0.6, 1.16], [1.2, 1.47], [1.8, 1.52], [2.0, 1.52], [1.9, 1.61], [2.2, 1.62], [2.7, 1.39], [3.0, 1.14]], "other_bands'_tops_eV": ["1.63", "2.12 (unfinished)", "2.12 (unfinished)", "2.19 (unfinished)", "2.25 (unfinished)"], "moved_with_spin": false, "rise_in_the_cell's_pressure_from_start_to_top_GPa": 0.54}}], "run_times": ["a search for paths on the learned potential PET-MAD-S 1.6 (101 atoms): 4,809 s on 16 vCPUs (AMD EPYC).", "r²SCAN relaxations and elastic bands in our DFT code, for a guest in a void, 12 runs (101 atoms): 48 to 165 s each on one H100.", "searches for saddles and their ends with a learned potential, and not DFT, 6 runs (101 atoms): 71 to 148 s each on one shared H100.", "searches for lower electronic states, and single points in r²SCAN, PBEsol and RPBE, in our DFT code, 7 runs (100 to 101 atoms): 60 to 171 s each on one H100.", "r²SCAN relaxation of an element's crystal in our DFT code (2 atoms): 7 s on 8 vCPUs (AMD EPYC).", "PBEsol relaxation of an element's crystal in our DFT code (2 atoms): 6 s on 8 vCPUs (AMD EPYC).", "RPBE relaxation of an element's crystal in our DFT code (2 atoms): 7 s on 8 vCPUs (AMD EPYC).", "searches for lower electronic states, and single points in r²SCAN, PBEsol and RPBE, in our DFT code, 2 runs (100 atoms): 44 to 48 s each on one H200."]}